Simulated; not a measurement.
{"film": "amorphous In–Ti oxide (In:Ti = 5:1)", "defect": "one added H", "series": "Added H atoms in amorphous In–Ti oxide (In:Ti = 5:1), from site to site", "method": "Plane-wave PAW DFT in our DFT code, at the one k-point (¼, ¼, ¼) and at the film's own fixed lattice. r²SCAN found the structures, with the middle of a smooth cutoff at 330 eV in the searches and then at 540 eV. HSE06, DD-PBE0 and HISS are single points at those structures, at 510 eV. DD-PBE0 has 1/ε∞ = 0.24 of exact exchange, by the film's calculated ε∞, and HISS is a double range-separated hybrid. An even number of electrons was relaxed without spin, and then tested for a lower magnetic state in r²SCAN, but in the hybrids' single points only at saddles with a narrow gap, and where Ti has about a fifth or more of r²SCAN's highest filled level. \"HSE06, relaxed\" is no single point, but has each structure converged again in HSE06. At each charge DFT relaxed starting structures about the site, and for a full shell that stayed there a learned potential proposed more. The lowest form at the site was taken, which needn't be the lowest in the cell. Where hops were searched, it then settled, step by step, into any lower minimum that it reaches with its electrons kept, either over less than 0.2 eV or, if that minimum is no hop away, by a way no higher than its lowest hop. Values are for the settled form unless they say otherwise. No search was made for single electrons on one or two Ti ions, which r²SCAN may not hold. H was searched throughout one sphere, of radius 3.5 Å about an O, so its forms lie at different places. At +1 it's a hydroxyl. At −1 it was searched as H⁻ on metal, and separately as a hydroxyl beside two electrons that metals trap within 4.2 Å of the H, and a level takes the lower of those in each method unless it says otherwise. That second search mostly began by drawing two metals together as the O between them made way, or by making room for a lone pair on any Sn, Sb or Ge. It had no learned potential, hops or settling, so how fast its form arises is unknown, and charge 0 wasn't started from it. A hop moves an O or H by over 1.5 Å to another site, or changes what an H is bonded to. It keeps any trapped electrons at every minimum and saddle on its way, and in r²SCAN has a barrier back of at least 0.15 eV. Its barrier is r²SCAN's highest saddle over the start, with no zero-point energy or correction for images. Where it has several, those within 0.1 eV of that one were tested too, and some lower ones, as where its prefactor is large. Its rate adds the waiting time over any of them that lengthens the wait by a quarter or more in some method. An untested one may still be the slowest. A rate is along that one way, and counts no time in any minimum but the start. A hop's end may fall further. A single hop may be undone, so these aren't the activation energies of diffusion. Climbing-image nudged elastic bands (NEBs) ran towards the likeliest neighbouring minima. A saddle was sought at each hump, and any that converged was relaxed down both sides, until saddles, or NEBs with no hump, joined the two ends, or a few rounds had run. The lowest hops found are given, with each sort of end in turn. Rates are from harmonic transition-state theory with quantum modes and no thermal expansion, times Skodje and Truhlar's tunnelling factor for a parabolic barrier. A prefactor is one saddle's rate divided by exp(−barrier/kT), so it includes the zero-point energy, which the barrier leaves out. Every method's rate has r²SCAN's prefactor, in which any other mode within 15 cm⁻¹ of zero counts as 15. The modes are the whole cell's, at the lower cutoff. Structures and charges are r²SCAN's. A metal counts as bonded to O and to H within 2.65 and 2.45 Å for In and 2.55 and 2.3 Å for Ti. A bond to O is broken or made if it passes that by 0.15 Å on both sides. Coordinates are in Å from the O, the vacant site, the H or the middle of two H.", "film's_making": "The film is modelled by 6 cubic and periodic cells of 155 atoms, with no surface and no hydrogen of their own. They're fully oxidised (In at +3, Ti at +4), so no cation dopes them, and they have no carriers. A learned potential cooled each from a melt, at 30 K/ps from 1,900 to 700 K, at no pressure. Its cations began mixed at random, and cells so small can't show whether they would separate. 1 more of this film's cells was dropped for beginning to crystallise. r²SCAN relaxed the cells to zero pressure, though a cube keeps a shear stress, mostly of 1 to 2 GPa, and aged them: it put a vacancy (neutral, and +2) or a proton at each O, or a hydride beside each metal atom, relaxed, undid that and relaxed again, and kept forms that were over 0.04 eV lower with no O–O or metal–metal bond. A wider search can still find lower ones. A sputtered or ALD film isn't made so, and its structure may differ.", "known_errors": "A random sample of defects was repeated, across some tens of amorphous oxides of In or Sn with various other cations. At the same structures, 55 r²SCAN barriers differed in VASP by 0.04 eV (root mean square; 5% of their mean). Against the RPA at the same structures, 227 barriers differed by 14% of their mean in r²SCAN, 8% in HSE06, 7% in DD-PBE0 and 18% in HISS (root mean squares). On average r²SCAN's were 7% lower, and HISS's 7% higher. The following tests are of the same methods in amorphous In–Ga–Zn oxides, and not in this film. At 34 sites r²SCAN's search was repeated with twice the effort and another seed. Of their 50 lowest barriers, 37 stayed within 0.05 eV. The rest moved by a median of 24%, and three several-fold, mostly as the defect began in another form. At the full cutoff and with opposite finite differences, 12 hops' r²SCAN prefactors moved by 0.08 of a decade (root mean square; 20%), but the harmonic approximation itself wasn't tested. Converged again in cells eight times as large, in r²SCAN at the lower cutoff, 61 barriers moved by 0.10 eV (root mean square; 12% of their mean), and most where the defect rearranges the film widely. Nine more had saddles whose filled level lay over r²SCAN's conduction edge or within 0.3 eV of it, and at least four of those ionised. Even with their electrons kept at the defect, the nine fell by 25% on average (17% in HSE06 at those structures), and two by over 75%. ", "lab_check": "Nothing that this method gives for defects in this film has been checked against measurements. Against six measured amorphous oxides with Sn or Mg, HSE06's gaps were on average 31% too narrow, and HISS's and DD-PBE0's 12 and 15% off (root mean squares). What follows is of the same method in oxides of In, Ga and Zn alone. We found no measurement of single hops in a film, or of H⁻'s, so only H⁺'s long-range diffusion was tested. For H⁺ in crystalline In₂O₃, HSE06's diffusivity at 450 °C was 6 times the measured one, within our bar of 30 times, but its activation energy was 44% (0.21 eV) too high, which misses our bar of 25%. In amorphous InGaZnO₄, HSE06's diffusivity (a geometric mean of eight cells) was off from four measured ones by a factor of 12 (from the logarithms' root mean square), within the bar of 30, being about 12 times too low at 100 °C and 19 times too high at 400. Its activation energy was 54% (0.44 eV) over the slope through those four, which misses the bar of 25%, and the other methods' were 46 to 68% over. The search was widened after the first comparison, in which HSE06 had a factor of 14 and 61%. The four are from one study, by way of a later paper's figure, of films rich in H whose ratio we took to be 1:1:1, and don't lie on one line: deuterium's slope up to 200 °C is 0.89 eV, and H's from 300 °C is 1.29. In crystalline ZnO, where we set no bar as measured slopes disagree, HSE06's diffusivity at 300 °C was about 85 times two measured ones, which traps may lower. Models of films' anneals and transistors' drift that were built on like calculations have missed their tests against measurements.", "cell": {"atoms": "In50 Ti10 O95", "side_Å": 12.64, "film's_density_g/cm³": 6.37}, "site": "cell 1, site 154, an O that was chosen at random, apart from its cell's others", "charges": [{"charge": "+1", "start": {"hydrogen_is": "a hydroxyl", "hydrogen": [{"nearest_O_Å": 1.03, "next_O_Å": 1.47, "between_those_O_Å": 2.5, "nearest_O's_metals": "In at 2.10 Å (5 O), In at 2.22 Å (5 O), In at 2.65 Å (5 O)", "Bader_charge_e": 0.62}]}, "search": "31 relaxations at neighbouring places, 55 NEBs and 68 saddles", "hops": [{"hop": "the proton moves to another O", "saddles_on_the_way": 2, "at_the_highest": "H turns on its O", "H_moves_Å": [2.98], "film's_change": {"furthest_move": "In by 0.67 Å", "move_over_0.5_Å": "1 In", "bonds_broken": "1 In–O"}, "saddle": {"its_unstable_mode_moves_most": "H", "hydrogen": [{"nearest_O_Å": 0.959, "next_O_Å": 2.83, "between_those_O_Å": 2.83, "nearest_O's_metals": "In at 2.05 Å (5 O), In at 2.17 Å (5 O)", "Bader_charge_e": 0.56}], "atoms_within_3.5_Å_of_the_moving_H_xyz": "H 0.00 0.00 0.00; O 0.82 0.31 -0.38; In 1.78 -1.21 -1.36; In -1.75 1.74 0.60; O 1.73 -2.06 0.88; O -0.12 2.85 -0.06; O 1.38 0.14 2.58; O -0.57 1.16 -2.63; O -2.80 0.58 -0.67; In 1.99 2.14 -0.35; O -1.24 1.18 2.51; Ti 0.79 -1.72 2.45; O -0.96 -1.56 2.55; O 3.35 0.77 0.53", "imaginary_wavenumber_cm⁻¹": 589}, "end": {"hydrogen_is": "a hydroxyl", "hydrogen": [{"nearest_O_Å": 1.035, "next_O_Å": 1.51, "between_those_O_Å": 2.53, "nearest_O's_metals": "Ti at 2.07 Å (6 O), Ti at 2.12 Å (5 O), Ti at 2.29 Å (5 O)", "Bader_charge_e": 0.62}]}, "end_over_the_start_eV": {"r²SCAN": 0.58, "HSE06": 0.58, "DD-PBE0": 0.58, "HISS": 0.6, "HSE06, relaxed": 0.55}, "barrier_eV": {"r²SCAN": 0.92, "HSE06": 0.86, "DD-PBE0": 0.87, "HISS": 0.79, "HSE06, relaxed": 0.87}, "barrier's_range_across_methods": {"eV": 0.14, "percent_of_their_mean": 16}, "zero-point_change_eV": 0.0, "rates": {"100 °C": {"prefactor_THz": 43.0, "log10_of_the_rate_per_second": {"r²SCAN": 1.2, "HSE06": 2.0, "DD-PBE0": 1.9, "HISS": 3.0, "HSE06, relaxed": 1.9}, "range_in_decades": 1.9, "H's_rate_over_D's": 1.3}, "250 °C": {"prefactor_THz": 51.0, "log10_of_the_rate_per_second": {"r²SCAN": 4.8, "HSE06": 5.4, "DD-PBE0": 5.3, "HISS": 6.1, "HSE06, relaxed": 5.4}, "range_in_decades": 1.3, "H's_rate_over_D's": 1.2}, "400 °C": {"prefactor_THz": 60.0, "log10_of_the_rate_per_second": {"r²SCAN": 6.9, "HSE06": 7.3, "DD-PBE0": 7.3, "HISS": 7.9, "HSE06, relaxed": 7.3}, "range_in_decades": 1.0, "H's_rate_over_D's": 1.2}}}, {"hop": "the proton moves to another O", "saddles_on_the_way": 2, "at_the_highest": "H turns on its O", "H_moves_Å": [3.03], "film's_change": {"furthest_move": "In by 1.52 Å", "move_over_0.5_Å": "1 In and 2 O", "bonds_broken": "4 In–O", "bonds_made": "2 In–O"}, "saddle": {"its_unstable_mode_moves_most": "H", "hydrogen": [{"nearest_O_Å": 0.973, "next_O_Å": 1.87, "between_those_O_Å": 2.65, "nearest_O's_metals": "In at 2.17 Å (6 O), In at 2.19 Å (5 O), In at 2.36 Å (7 O)", "Bader_charge_e": 0.59}], "atoms_within_3.5_Å_of_the_moving_H_xyz": "H 0.00 0.00 0.00; O 0.32 0.92 -0.06; O 0.81 -1.69 -0.02; In -1.09 -2.08 0.68; In 2.45 0.41 -0.21; In 0.02 1.24 -2.18; O -0.20 -0.84 -2.57; O -1.07 -0.77 2.38; Ti 0.47 0.17 2.72; O -2.56 -1.45 -0.57; O -2.18 1.12 -1.95; O -0.15 1.93 2.53; O 2.32 0.53 2.15; In 0.60 3.11 0.76; O 2.21 0.80 -2.28", "imaginary_wavenumber_cm⁻¹": 230}, "end": {"hydrogen_is": "a hydroxyl", "hydrogen": [{"nearest_O_Å": 0.976, "next_O_Å": 2.25, "between_those_O_Å": 3.19, "nearest_O's_metals": "In at 2.21 Å (6 O), In at 2.25 Å (7 O), In at 2.37 Å (6 O)", "Bader_charge_e": 0.6}]}, "end_over_the_start_eV": {"r²SCAN": 0.85, "HSE06": 0.84, "DD-PBE0": 0.84, "HISS": 0.83, "HSE06, relaxed": 0.84}, "barrier_eV": {"r²SCAN": 1.31, "HSE06": 1.31, "DD-PBE0": 1.31, "HISS": 1.34, "HSE06, relaxed": 1.31}, "barrier's_range_across_methods": {"eV": 0.04, "percent_of_their_mean": 3}, "zero-point_change_eV": -0.03, "rates": {"100 °C": {"prefactor_THz": 55.0, "log10_of_the_rate_per_second": {"r²SCAN": -4.0, "HSE06": -3.9, "DD-PBE0": -3.9, "HISS": -4.4, "HSE06, relaxed": -4.0}, "range_in_decades": 0.5, "H's_rate_over_D's": 1.1}, "250 °C": {"prefactor_THz": 59.0, "log10_of_the_rate_per_second": {"r²SCAN": 1.1, "HSE06": 1.2, "DD-PBE0": 1.2, "HISS": 0.9, "HSE06, relaxed": 1.1}, "range_in_decades": 0.3, "H's_rate_over_D's": 1.0}, "400 °C": {"prefactor_THz": 65.0, "log10_of_the_rate_per_second": {"r²SCAN": 4.0, "HSE06": 4.0, "DD-PBE0": 4.0, "HISS": 3.8, "HSE06, relaxed": 4.0}, "range_in_decades": 0.3, "H's_rate_over_D's": 1.0}}}, {"hop": "the proton moves to another O", "saddles_on_the_way": 1, "H_moves_Å": [2.58], "film's_change": {"furthest_move": "In by 0.67 Å", "move_over_0.5_Å": "1 In", "bonds_broken": "1 In–O"}, "saddle": {"its_unstable_mode_moves_most": "H", "hydrogen": [{"nearest_O_Å": 1.227, "next_O_Å": 1.27, "between_those_O_Å": 2.43, "nearest_O's_metals": "In at 2.15 Å (6 O), In at 2.18 Å (6 O), In at 2.19 Å (6 O)", "Bader_charge_e": 0.59}], "atoms_within_3.5_Å_of_the_moving_H_xyz": "H 0.00 0.00 0.00; O -1.14 0.44 -0.13; O 1.01 -0.66 -0.41; In -0.40 -0.32 -2.00; O 1.12 2.09 0.23; O -0.15 -0.29 2.38; In 0.79 -1.86 1.42; In -1.05 2.56 0.35; In 1.15 1.43 2.28; O -0.13 1.48 -2.97; O -0.12 -3.31 0.29; In -3.31 0.33 -0.32; O -1.32 -2.17 -2.29; O -0.95 2.22 2.46", "imaginary_wavenumber_cm⁻¹": 1320}, "end": {"hydrogen_is": "a hydroxyl", "hydrogen": [{"nearest_O_Å": 0.989, "next_O_Å": 1.71, "between_those_O_Å": 2.68, "nearest_O's_metals": "In at 2.16 Å (5 O), In at 2.29 Å (6 O), In at 2.38 Å (5 O)", "Bader_charge_e": 0.6}]}, "end_over_the_start_eV": {"r²SCAN": 0.18, "HSE06": 0.14, "DD-PBE0": 0.14, "HISS": 0.11, "HSE06, relaxed": 0.15}, "barrier_eV": {"r²SCAN": 1.39, "HSE06": 1.44, "DD-PBE0": 1.44, "HISS": 1.54, "HSE06, relaxed": 1.45}, "barrier's_range_across_methods": {"eV": 0.15, "percent_of_their_mean": 10}, "zero-point_change_eV": -0.13, "rates": {"100 °C": {"prefactor_THz": 3700.0, "log10_of_the_rate_per_second": {"r²SCAN": -3.2, "HSE06": -3.8, "DD-PBE0": -3.8, "HISS": -5.2, "HSE06, relaxed": -4.0}, "range_in_decades": 2.0, "H's_rate_over_D's": 6.8}, "250 °C": {"prefactor_THz": 680.0, "log10_of_the_rate_per_second": {"r²SCAN": 1.4, "HSE06": 1.0, "DD-PBE0": 1.0, "HISS": 0.0, "HSE06, relaxed": 0.9}, "range_in_decades": 1.4, "H's_rate_over_D's": 3.0}, "400 °C": {"prefactor_THz": 350.0, "log10_of_the_rate_per_second": {"r²SCAN": 4.1, "HSE06": 3.8, "DD-PBE0": 3.8, "HISS": 3.0, "HSE06, relaxed": 3.7}, "range_in_decades": 1.1, "H's_rate_over_D's": 2.2}}}], "notes": ["It also shifts to and from a neighbouring place, over less than 0.2 eV and with too low a barrier back to count as a hop."]}, {"charge": "−1", "start": {"hydrogen_is": "H on metal", "hydrogen": [{"nearest_O_Å": 2.415, "its_metals": "In at 1.77 Å (4 O), In at 1.81 Å (5 O)", "Bader_charge_e": -0.41}]}, "search": "22 relaxations at neighbouring places, 17 NEBs and 27 saddles", "ionising": "It can give electrons to the conduction band, as it becomes a hydroxyl. In r²SCAN the lowest such way found has its top 1.65 eV over the start. That is only an upper bound, and has no rate, since the band lies well over its true edge at this k-point.", "hops": [{"hop": "from H on metal to a hydroxyl", "saddles_on_the_way": 1, "H_moves_Å": [3.22], "film's_change": {"furthest_move": "In by 0.53 Å", "move_over_0.5_Å": "1 In"}, "saddle": {"its_unstable_mode_moves_most": "H", "hydrogen": [{"nearest_O_Å": 1.529, "its_metals": "In at 1.79 Å (3 O)", "Bader_charge_e": -0.04}], "atoms_within_3.5_Å_of_the_moving_H_xyz": "H 0.00 0.00 0.00; O -1.14 -0.53 0.88; In 1.00 -0.69 -1.31; In 1.36 2.19 -0.24; Ti -0.31 -1.40 2.24; O -0.74 2.65 0.15; In -2.28 1.30 0.85; O 0.64 0.25 2.75; O 2.63 0.87 0.77; O -1.20 1.12 -2.41; O 1.10 -2.31 1.42; O 0.05 -2.34 -2.17; O 2.86 -1.56 -0.98", "imaginary_wavenumber_cm⁻¹": 933}, "end": {"hydrogen_is": "a hydroxyl", "hydrogen": [{"nearest_O_Å": 0.971, "next_O_Å": 2.38, "between_those_O_Å": 3.33, "nearest_O's_metals": "In at 2.21 Å (5 O), Ti at 2.35 Å (5 O), In at 2.58 Å (4 O)", "Bader_charge_e": 0.57}], "trapped_electrons": {"of_the_highest_filled_level": "In with 4 O has 19% (and gains 0.51 e), In with 4 O has 17% (and gains 0.50 e)", "closest_of_those_metals": "In–In at 2.79 Å, against 3.35 in the perfect film"}}, "end_over_the_start_eV": {"r²SCAN": -0.8, "HSE06": -0.78, "DD-PBE0": -0.78, "HISS": -0.57, "HSE06, relaxed": -0.77}, "barrier_eV": {"r²SCAN": 0.67, "HSE06": 0.7, "DD-PBE0": 0.7, "HISS": 0.85, "HSE06, relaxed": 0.71}, "barrier's_range_across_methods": {"eV": 0.18, "percent_of_their_mean": 25}, "zero-point_change_eV": -0.08, "rates": {"100 °C": {"prefactor_THz": 240.0, "log10_of_the_rate_per_second": {"r²SCAN": 5.4, "HSE06": 4.9, "DD-PBE0": 4.9, "HISS": 3.0, "HSE06, relaxed": 4.8}, "range_in_decades": 2.4, "H's_rate_over_D's": 2.8}, "250 °C": {"prefactor_THz": 110.0, "log10_of_the_rate_per_second": {"r²SCAN": 7.6, "HSE06": 7.3, "DD-PBE0": 7.3, "HISS": 5.9, "HSE06, relaxed": 7.2}, "range_in_decades": 1.7, "H's_rate_over_D's": 2.0}, "400 °C": {"prefactor_THz": 76.0, "log10_of_the_rate_per_second": {"r²SCAN": 8.9, "HSE06": 8.6, "DD-PBE0": 8.6, "HISS": 7.5, "HSE06, relaxed": 8.6}, "range_in_decades": 1.3, "H's_rate_over_D's": 1.7}}, "notes": ["At the end, in r²SCAN, the highest filled level lies over the conduction edge or within 0.3 eV of it, so in a larger cell the band may take its electrons."]}, {"hop": "H moves among the metals", "saddles_on_the_way": 1, "H_moves_Å": [2.37], "film's_change": {"furthest_move": "O by 1.59 Å", "move_over_0.5_Å": "5 O, 1 In and 1 Ti", "bonds_broken": "3 In–O and 1 Ti–O", "bonds_made": "4 In–O"}, "saddle": {"its_unstable_mode_moves_most": "O", "hydrogen": [{"nearest_O_Å": 2.254, "its_metals": "Ti at 1.76 Å (5 O), In at 1.83 Å (4 O), In at 2.39 Å (4 O)", "Bader_charge_e": -0.46}], "moving_O's_metals": "In at 2.00 Å (4 O), In at 2.04 Å (4 O)", "atoms_within_3.5_Å_of_the_moving_O_xyz": "O 0.00 0.00 0.00; In 1.19 -0.76 -1.42; In -1.57 1.28 0.26; H 0.53 1.97 1.16; Ti 0.39 -1.31 2.45; In 1.46 2.44 -0.35; O 1.47 -2.15 1.22; O 1.07 0.42 2.71; O -0.98 1.36 -2.59; O 2.86 1.10 0.56; O -1.66 1.41 2.40; O -0.71 3.15 -0.31; O -1.39 -1.34 2.65; O 0.27 -2.31 -2.40", "imaginary_wavenumber_cm⁻¹": 119}, "end": {"hydrogen_is": "H on metal", "hydrogen": [{"nearest_O_Å": 2.286, "its_metals": "Ti at 1.72 Å (5 O), In at 1.88 Å (5 O), In at 2.40 Å (4 O)", "Bader_charge_e": -0.49}]}, "end_over_the_start_eV": {"r²SCAN": 0.92, "HSE06": 0.89, "DD-PBE0": 0.88, "HISS": 0.88, "HSE06, relaxed": 0.92}, "barrier_eV": {"r²SCAN": 1.25, "HSE06": 1.21, "DD-PBE0": 1.21, "HISS": 1.23, "HSE06, relaxed": 1.24}, "barrier's_range_across_methods": {"eV": 0.04, "percent_of_their_mean": 3}, "zero-point_change_eV": 0.01, "rates": {"100 °C": {"prefactor_THz": 3.9, "log10_of_the_rate_per_second": {"r²SCAN": -4.3, "HSE06": -3.8, "DD-PBE0": -3.8, "HISS": -4.0, "HSE06, relaxed": -4.1}, "range_in_decades": 0.5, "H's_rate_over_D's": 0.9}, "250 °C": {"prefactor_THz": 4.4, "log10_of_the_rate_per_second": {"r²SCAN": 0.6, "HSE06": 0.9, "DD-PBE0": 1.0, "HISS": 0.8, "HSE06, relaxed": 0.7}, "range_in_decades": 0.4, "H's_rate_over_D's": 0.9}, "400 °C": {"prefactor_THz": 4.7, "log10_of_the_rate_per_second": {"r²SCAN": 3.3, "HSE06": 3.6, "DD-PBE0": 3.6, "HISS": 3.4, "HSE06, relaxed": 3.4}, "range_in_decades": 0.3, "H's_rate_over_D's": 1.0}}}]}], "note_on_the_runs": "A run of rough relaxations has up to four, with the time of all and the steps of the longest.", "run_times": ["rough r²SCAN relaxations of a search, in our DFT code, 15 runs (156 atoms): 174 to 932 s each on 4 vCPUs (AMD EPYC, AMD EPYC 9755, Intel Xeon).", "rough r²SCAN bands, with their saddles and descents, in our DFT code, 72 runs (156 atoms): 223 to 6,304 s each on 4 vCPUs (AMD EPYC, AMD EPYC 9755, Intel Xeon).", "r²SCAN saddle search and single point, in our DFT code, 6 runs (156 atoms): 303 to 576 s each on 8 vCPUs (AMD EPYC, AMD EPYC 9755, Intel Xeon).", "single points in HSE06, DD-PBE0, HISS, with the search for lower states, in our DFT code, 10 runs (156 atoms): 40 to 84 s each on one H100.", "HSE06 saddle search and single point, in our DFT code, 5 runs (156 atoms): 29 to 49 s each on one H100.", "r²SCAN relaxation and single point, in our DFT code, 5 runs (156 atoms): 257 to 326 s each on 8 vCPUs (AMD EPYC, AMD EPYC 9755).", "HSE06 relaxation and single point, in our DFT code, 5 runs (156 atoms): 23 to 26 s each on one H100.", "the whole cell's rough r²SCAN force constants, by finite differences, in our DFT code, 8 runs (156 atoms): 152 to 187 s each on one H100.", "single points in r²SCAN, HSE06, DD-PBE0, HISS, with the search for lower states, in our DFT code, 2 runs (156 atoms): 60 s each on one H100."]}